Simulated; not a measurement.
{"reaction": "GeCl3(iPr-amd) → GeCl3 + iPr-amd", "what": "Loss of iPr-amd from trichloro(N,N'-diisopropylacetamidinato)germane as a radical, in the gas", "ligands": {"iPr-amd": "N,N'-diisopropylacetamidinato"}, "about": "Each species is calculated as one uncharged molecule in vacuum, in its lowest form found, whatever its form in a real solid, liquid or vapour. Molecules are chosen to fill series, and some have never been made.", "series": ["Loss of iPr-amd from MCl3(iPr-amd) as a radical, in the gas", "Loss of X from GeCl3X as a radical, in the gas"], "method": {"program": "The DFT code, in Gaussian basis sets, with all electrons and scalar relativity (X2C).", "structures": "Shapes, conformers and spins were searched with the learned potential OrbMol-v2. The lowest few of each spin were then relaxed in PBE0-D3(BJ), which also gave the harmonic vibrations. That used x2c-TZVPPall on C and H, and the energies' basis on other atoms.", "energies": "Single points on those structures, each with a search for lower electronic states, in x2c-TZVPPall (quadruple zeta from K on) with added diffuse functions, and with no counterpoise correction. Open shells are unrestricted, and so is a singlet where that lowers it. Each species has the spin that is lowest in ωB97M-V, which is the main method. ωB97M(2) is a double hybrid.", "CCSD(T)": "On restricted Hartree–Fock orbitals, in x2c-TZVPPall, plus MP2's change on going to x2c-QZVPPall with added diffuse functions. Hf to Hg instead have cc-pwCVTZ-PP and cc-pwCVQZ-PP, with core potentials. The valence is correlated, with any shells just under it, and the rest is frozen. It isn't extrapolated to a complete basis.", "thermal_terms": "An ideal gas at 1 bar, of rigid rotors with PBE0-D3(BJ)'s unscaled harmonic vibrations. The entropy of modes under about 100 cm⁻¹ is damped by Grimme's formula. Only one conformer counts, so entropies and free energies of floppy molecules are rough. All the methods share these terms, and the spin–orbit shift.", "charges_and_bond_orders": "Intrinsic charges and spin populations come from the DFT code's own form of intrinsic atomic orbitals, and bond orders are Wiberg–Mayer indices in similar orbitals.", "spin_orbit_coupling": "Only degenerate radicals' first-order lowering is counted, from their PBE0 orbitals, or for a free atom from the DFT code's built-in PBE atom."}, "check_against_measurements": "This reaction counts as unchecked, as the check had too few cases like it. On 36 measured main-group bond enthalpies (nearly all to H, halogens or alkyls, and none of them to Ga or In), ωB97M-V is off by a mean of 10 kJ/mol (3.1%), and passes the marks that were set beforehand.", "check_of_the_search": "Of 139 random reactions that were searched again, with 2.5 times the effort and other random starts, 0 of 263 species and 2 of 32 saddles came out over 4 kJ/mol lower. The largest fall in a barrier was 41 kJ/mol (13%). The reaction enthalpies moved by a mean of 0.1 kJ/mol (0.04%). That leaves out 1 whose repeat hadn't ended.", "products_less_reactants": {"enthalpy_at_298_K_kJ_per_mol": {"ωB97M-V": 319.6, "PBE0-D3(BJ)": 310.2, "r²SCAN-D4": 291.6, "ωB97M(2)": 335.5, "CCSD(T)": 332.2}, "agreement": "The 5 values agree on its sign. They span 44 kJ/mol, or 14% of ωB97M-V's.", "its_parts_kJ_per_mol": {"ωB97M-V electronic energy": 332.7, "spin–orbit shift": 0.0, "PBE0-D3(BJ) zero-point energy": -13.8, "heating to 298 K": 0.7}, "PBE0-D3(BJ)_entropy_at_298_K_J_per_mol_K": 215, "ωB97M-V_Gibbs_energy_at_1_bar_kJ_per_mol": {"298 K": 256, "500 K": 211, "700 K": 167}, "D3(BJ)_dispersion's_part_of_PBE0's_value_kJ_per_mol": 31.8}, "the_broken_bond_in_PBE0-D3(BJ)": {"ligand": "iPr-amd", "binds": "by 2 of its 2 possible donor atoms", "distances_Å": {"Ge–N": [1.91, 2.084]}, "sum_of_those_bonds'_orders": 1.08, "ligand's_intrinsic_charge_e": -0.09, "ligand's_Bader_charge_e": -0.39, "electronic_energy_to_part_the_unrelaxed_fragments_kJ_per_mol": 397, "their_relaxation_afterwards_kJ_per_mol": {"the rest": -25, "the ligand": -50}}, "ceilings_on_the_rate": {"method": "A rough ceiling, as no path was searched: the equilibrium constant, times the rate at which the two products would rejoin if every collision of hard spheres 5 Å across did so, and at most kT/h. A barrier to rejoining, a change of spin or the need to line up makes the real rate lower, perhaps by powers of ten. It's the forward rate alone, in the high-pressure limit, so a small molecule at a reactor's pressure can be far slower, and a surface far faster. The rates aren't checked against measurements, and an error of 10 kJ/mol changes one 8-fold at 300 °C. The methods share their entropies, whose error can be tenfold too, and isn't in the spread.", "200 °C": {"log10_of_the_rate_per_s": {"ωB97M-V": -14.3, "PBE0-D3(BJ)": -13.3, "r²SCAN-D4": -11.2, "ωB97M(2)": -16.1, "CCSD(T)": -15.7}, "spread_across_methods_in_powers_of_ten": 4.9, "in_ωB97M-V": {"set_by": "the products' parting", "ΔH_kJ_per_mol": 318, "log10_of_the_prefactor_of_exp(−ΔH/RT)_per_s": 20.8}}, "300 °C": {"log10_of_the_rate_per_s": {"ωB97M-V": -8.2, "PBE0-D3(BJ)": -7.3, "r²SCAN-D4": -5.6, "ωB97M(2)": -9.6, "CCSD(T)": -9.3}, "spread_across_methods_in_powers_of_ten": 4.0, "in_ωB97M-V": {"set_by": "the products' parting", "ΔH_kJ_per_mol": 317, "log10_of_the_prefactor_of_exp(−ΔH/RT)_per_s": 20.7}}, "400 °C": {"log10_of_the_rate_per_s": {"ωB97M-V": -3.8, "PBE0-D3(BJ)": -3.1, "r²SCAN-D4": -1.7, "ωB97M(2)": -5.1, "CCSD(T)": -4.8}, "spread_across_methods_in_powers_of_ten": 3.4, "in_ωB97M-V": {"set_by": "the products' parting", "ΔH_kJ_per_mol": 316, "log10_of_the_prefactor_of_exp(−ΔH/RT)_per_s": 20.7}}}, "species": [{"species": "GeCl3(iPr-amd)", "name": "trichloro(N,N'-diisopropylacetamidinato)germane", "formula": "C8H17Cl3GeN2", "spin": "singlet", "starts_relaxed": {"by the learned potential": 32, "by DFT, until clearly higher": 2}, "in_PBE0-D3(BJ)": {"bonds_to_the_centre": [{"ligand": "Cl", "count": 1, "distances_Å": {"Ge–Cl": 2.207}, "bond_order": 0.73, "relaxed_force_constant_N_per_m": 179, "ligand's_intrinsic_charge_e": -0.37}, {"ligand": "Cl", "count": 2, "distances_Å": {"Ge–Cl": 2.156}, "bond_order": 0.83, "relaxed_force_constant_N_per_m": 221, "ligand's_intrinsic_charge_e": -0.32}, {"ligand": "iPr-amd", "count": 1, "binds": "by 2 of its 2 possible donor atoms", "distances_Å": {"Ge–N": [1.91, 2.084]}, "sum_of_those_bonds'_orders": 1.08, "ligand's_intrinsic_charge_e": -0.09}], "angles_degrees": {"Cl–Ge–Cl": [96, 97, 116], "Cl–Ge–N": [92, 93, 99, 117, 122, 164], "N–Ge–N": [65]}, "centre's_charge_e": {"intrinsic": 1.1, "Bader": 2.08}, "dipole_moment_D": 7.12, "highest_filled_level_eV": -7.0, "orbital_gap_eV": 5.72, "zero_point_energy_kJ_per_mol": 656.4, "entropy_at_298_K_J_per_mol_K": 588, "strongest_harmonic_infrared_bands_[cm⁻¹,km/mol]": [[360, 98], [1465, 94], [1525, 268], [1658, 266], [3129, 75]], "atoms_Å": "Ge 0.000 0.000 0.000; Cl 1.845 0.662 1.014; Cl -1.241 1.652 0.617; Cl -0.226 -1.829 1.134; C 2.041 1.972 -2.302; C 1.821 0.481 -2.513; C 3.050 -0.344 -2.164; N 0.646 0.009 -1.798; C -0.494 -0.436 -2.351; C -0.668 -0.648 -3.811; N -1.379 -0.639 -1.425; C -2.681 -1.254 -1.579; C -2.562 -2.770 -1.671; C -3.580 -0.839 -0.428; H 1.154 2.539 -2.590; H 2.882 2.316 -2.907; H 2.260 2.185 -1.256; H 1.607 0.322 -3.574; H 3.310 -0.223 -1.113; H 3.900 -0.022 -2.769; H 2.872 -1.403 -2.354; H -0.541 0.295 -4.345; H 0.085 -1.344 -4.182; H -1.655 -1.046 -4.032; H -3.130 -0.878 -2.507; H -3.547 -3.220 -1.809; H -1.930 -3.069 -2.509; H -2.122 -3.167 -0.756; H -4.568 -1.287 -0.549; H -3.688 0.244 -0.383; H -3.164 -1.178 0.521"}}, {"species": "GeCl3", "name": "germanium trichloride", "formula": "Cl3Ge", "spin": "doublet", "⟨S²⟩_in_ωB97M-V": 0.754, "starts_relaxed": {"by the learned potential": 16, "by DFT, until clearly higher": 3}, "in_PBE0-D3(BJ)": {"bonds_to_the_centre": [{"ligand": "Cl", "count": 3, "distances_Å": {"Ge–Cl": 2.149}, "bond_order": 0.96, "relaxed_force_constant_N_per_m": 230, "ligand's_intrinsic_charge_e": -0.26}], "angles_degrees": {"Cl–Ge–Cl": [109]}, "centre's_charge_e": {"intrinsic": 0.78, "Bader": 1.49}, "centre's_intrinsic_spin_population": 0.59, "dipole_moment_D": 1.15, "highest_filled_level_eV": -7.64, "orbital_gap_eV": 2.95, "zero_point_energy_kJ_per_mol": 9.8, "entropy_at_298_K_J_per_mol_K": 336, "strongest_harmonic_infrared_bands_[cm⁻¹,km/mol]": [[128, 3], [162, 4], [379, 9], [418, 183]], "atoms_Å": "Ge 0.000 0.000 0.000; Cl 1.586 -1.138 -0.899; Cl 0.638 2.044 0.179; Cl -0.378 -0.783 1.965"}}, {"species": "iPr-amd", "name": "the neutral radical of the N,N'-diisopropylacetamidinato ligand", "formula": "C8H17N2", "smiles": "CC([N]C(C)C)=NC(C)C", "spin": "doublet", "⟨S²⟩_in_ωB97M-V": 0.785}], "run_times": ["search over shapes, conformers and spins, with the learned potential OrbMol-v2, 3 runs (4 to 31 atoms): 15 to 321 s each on 4 vCPUs (AMD EPYC).", "PBE0-D3(BJ) relaxations and vibrations, in the DFT code (31 atoms): 535 s on 16 vCPUs (AMD EPYC).", "single points in four functionals, with PBE0's charges and bond orders, in the DFT code (31 atoms): 222 s on 16 vCPUs (AMD EPYC).", "PBE0-D3(BJ) relaxations and vibrations, in the DFT code (4 atoms): 241 s on 4 vCPUs (AMD EPYC).", "single points in four functionals, with PBE0's charges and bond orders, in the DFT code (4 atoms): 41 s on 4 vCPUs (AMD EPYC).", "PBE0-D3(BJ) relaxations and vibrations, in the DFT code (27 atoms): 157 s on 8 vCPUs (AMD EPYC).", "single points in four functionals, with PBE0's charges and bond orders, in the DFT code (27 atoms): 99 s on 8 vCPUs (AMD EPYC).", "CCSD(T) in a triple-zeta basis, and MP2 in a quadruple-zeta one, in the DFT code, 2 runs (27 to 31 atoms): 62 to 72 s each on one H200.", "CCSD(T) in a triple-zeta basis, and MP2 in a quadruple-zeta one, in the DFT code (4 atoms): 48 s on 8 vCPUs (AMD EPYC).", "PBE0-D3(BJ) single points of the two unrelaxed fragments, in the DFT code (27 atoms): 15 s on 8 vCPUs (AMD EPYC)."]}